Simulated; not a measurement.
{"formula": "In2GeTe4", "space_group": "I-4", "property": "lattice thermal conductivity", "of": {"temperature_K": 300}, "method": {"name": "harmonic phonons by finite displacements in r²SCAN+rVV10", "program": "Our DFT code for the forces and phonopy 4.13 for the interpolation, with our own scripts for the force constants and sums", "known_error": "In our tests of r²SCAN, 11 of 136 crystals with a measured structure had an imaginary mode, and in 7 crystals whose lowest mode was at 20i to 73i cm⁻¹, VASP's lay within 9 cm⁻¹ of it."}, "notes": ["Wavevectors q are in the reciprocal axes of the conventional cell.", "The values leave out spin–orbit coupling.", "The remaining notes are on the crystal's structure and ground state.", "Without spin–orbit coupling, a narrow gap in r²SCAN+rVV10 of a compound of Sb, Te, Hg or Tl can be too wide as well as too narrow."], "caution": "Some of these results are doubtful; see the notes after them.", "structure": {"cell": {"a": 6.387, "c": 12.404}, "sites": [["In", "2a", 0, 0, 0], ["In", "2c", 0, 0.5, 0.25], ["Ge", "2b", 0, 0, 0.5], ["Te", "8g", 0.2203, 0.7337, 0.8598]], "relaxed_in": "r²SCAN+rVV10", "starting_structure": "a calculated one from the Open Quantum Materials Database"}, "values": {"conductivity_W_per_m_K": null}, "ground_state": {"method": "r²SCAN+rVV10", "program": "our DFT code", "energy_above_hull_meV_per_atom": 111, "magnetic_order": "none"}, "notes_on_the_results": {"notes": ["No conductivity was calculated, since the Boltzmann equation needs every phonon to be real.", "There are imaginary modes at 2 of the 4 wavevectors that were calculated. The lowest calculated mode is 28i cm⁻¹ at q = (1/2, 0, 1/2). It has 74% of its kinetic energy on Te and 19% on In, and moves the atoms mostly perpendicular to c. Te moves furthest. So the crystal would distort at 0 K, unless zero-point motion prevents it. Heat can make such a structure stable, which harmonic phonons can't show."]}, "run_times": {"this_property": ["Our DFT code, r²SCAN+rVV10 single point (7 atoms, 256 k-points): 28 s on 4 vCPUs (AMD EPYC).", "Our DFT code, r²SCAN+rVV10 single point, 50 runs: from 17 s (7 atoms, 256 k-points) to 51 s (14 atoms, 128 k-points) on 16 vCPUs (AMD EPYC), summing to 28 min.", "Our DFT code, r²SCAN DFPT permittivity and Born charges with their ground state (7 atoms, 5×5×5 k-mesh, further k-points of its own for the field's response): 26 s on 16 vCPUs (AMD EPYC).", "phonopy, phonon spectrum and thermal properties from given force constants (7 atoms): 2 s on 4 vCPUs (Intel Xeon).", "phonopy, phonon density of states from given force constants (7 atoms): 1 s on 4 vCPUs (Intel Xeon).", "Together these used 7.5 vCPU-hours."]}}